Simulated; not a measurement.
{"formula": "LiSrAl3N4", "space_group": "P-1", "property": "a calculation that gave no result", "of": "the gap's shift by zero-point motion and by warming, and its slope", "method": {"name": "the gap with temperature, starting from the crystal as relaxed in r²SCAN", "program": "Our DFT code; VASP 6.6.1", "settings": {"functional": "r2SCAN"}, "in_general": "Second-order perturbation theory (Allen, Heine and Cardona, non-adiabatic) shifts the ground state's band edges by PBEsol's or r²SCAN's harmonic phonons, corrected for long polar waves. Thermal expansion comes from a learned potential, which relaxes the crystal itself, and its effect from the ground state's method. Anharmonicity, spin–orbit coupling and excitons are omitted. PBE's zero-point shifts mostly lie within 25% of measured ones (Miglio and others, 2020), and slopes are usually too gentle. A run that names no functional takes r²SCAN where the tool allows that for the crystal, and otherwise PBEsol. In our tests on 15 crystals, r²SCAN's zero-point shifts were 40% over measured ones at the median. PBEsol's shifts are ABINIT's or Quantum ESPRESSO 7.5's, with our own pseudopotentials. r²SCAN's are VASP's, from displaced supercells. Our scripts join the sums and work out α, the expansion, supercells' force constants and, outside ABINIT, the longest waves."}, "notes": ["Its times may leave out other runs that it had begun."], "structure": {"cell": {"a": 5.838, "b": 7.473, "c": 9.917, "alpha": 83.63, "beta": 76.83, "gamma": 79.59}, "sites": [["Li", "2i", 0.0313, 0.1738, 0.3881], ["Li", "2i", 0.2897, 0.3203, 0.8552], ["Sr", "2i", 0.4762, 0.1159, 0.1283], ["Sr", "2i", 0.4957, 0.366, 0.3727], ["Al", "2i", 0.031, 0.939, 0.1244], ["Al", "2i", 0.0524, 0.4543, 0.6232], ["Al", "2i", 0.0635, 0.7035, 0.8669], ["Al", "2i", 0.3216, 0.057, 0.6003], ["Al", "2i", 0.325, 0.5597, 0.1019], ["Al", "2i", 0.3318, 0.7915, 0.3525], ["N", "2i", 0.1144, 0.4171, 0.2202], ["N", "2i", 0.1263, 0.145, 0.9957], ["N", "2i", 0.1507, 0.6324, 0.4716], ["N", "2i", 0.1589, 0.9093, 0.7387], ["N", "2i", 0.3018, 0.7908, 0.1674], ["N", "2i", 0.331, 0.2952, 0.6438], ["N", "2i", 0.3373, 0.0228, 0.4117], ["N", "2i", 0.3488, 0.5686, 0.9075]], "relaxed_in": "r²SCAN", "starting_structure": "a calculated one from the Materials Project"}, "notes_on_the_results": {"notes": ["The script that sets up and analyses its runs stopped with an error, which tells nothing about the crystal or the program."]}, "run_times": {"this_calculation": ["Our DFT code, r²SCAN single point (36 atoms, 30 k-points): 28 s on 4 vCPUs (Intel Xeon Platinum 8124M).", "Our DFT code, r²SCAN DFPT permittivity and Born charges with their ground state (36 atoms, 30 k-points, further k-points of its own for the field's response): 28 s on 16 vCPUs (AMD EPYC)."]}}